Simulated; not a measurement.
{"formula": "Li3LaAs2", "space_group": "P-3m1", "property": "refractive index and optical absorption", "method": {"name": "r²SCAN by independent particles, moved to HSE06's gap, without excitons, local fields, phonons or spin–orbit coupling", "program": "dft", "known_error": "In our tests on 54 crystals with direct gaps over 1.2 eV, it missed the refractive index measured below the gap by 3% on average, while Abbe numbers were about a quarter too high, and absorption near the edge was often only half the measured."}, "notes": ["r²SCAN misplaces the f levels of La, so the transitions from or to them are unreliable."], "caution": "Some of these results are doubtful; see the notes after them.", "structure": {"cell": {"a": 4.348, "c": 7.061}, "sites": [["Li", "1a", 0, 0, 0], ["Li", "2d", "1/3", "2/3", 0.1385], ["La", "1b", 0, 0, 0.5], ["As", "2d", "1/3", "2/3", 0.7608]], "relaxed_in": "r²SCAN", "starting_structure": "a calculated one from the Materials Project"}, "values": {"refractive_index_at_long_wavelengths": 3.25, "electronic_permittivity": 10.6, "refractive_index_at_589_nm": 3.74, "refractive_index_at_589_nm_by_polarisation": {"across c": 3.79, "along c": 3.63}, "birefringence_at_long_wavelengths": 0.02, "birefringence_at_589_nm": 0.163, "abbe_number": null, "onset_of_direct_absorption_at_1_per_μm_eV": 1.39, "onset_above_band_gap_eV": 0.52, "onset_of_direct_absorption_at_10_per_μm_eV": 1.65, "direct_absorption_at_589_nm_per_μm": 21, "efficiency_of_an_ideal_solar_cell_0.5_μm_thick_by_direct_absorption_percent": 17.3}, "ground_state": {"method": "r²SCAN", "program": "dft", "energy_above_hull_meV_per_atom": 0, "magnetic_order": "none"}, "notes_on_the_results": {"notes": ["Every transition is moved up by 0.17 eV, which makes the least direct gap 1.38 eV, as in HSE06. The band gap in HSE06 is 0.87 eV, and without phonons nothing is absorbed between the two.", "The transition across r²SCAN's least direct gap, at L, is allowed: its Kane energy 2|p|²/m is 1.72 eV, as a mean over polarisations (0.90 across c and 3.4 along c). Another strong transition lies only 0.13 eV higher, and isn't counted.", "The polarisations' onsets lie close together: their spread, from where one reaches 1 per μm to where all do, is 0.03 eV.", "Up to 8 eV, the mean ε₂, smoothed, has peaks of 10 at 3.1 eV and 12 at 4.6 eV.", "Light of 589 nm lies above the direct gap, so the index there is the real part of a complex one, which we haven't tested and which can change fast with the wavelength. The mean index doesn't rise from 656 nm to 486, where it is 3.83 and 3.54, so it has no Abbe number.", "Sunlight (AM1.5G) offers 52.1 mA/cm² above the band gap of 0.87 eV, of which a film 500 nm thick on a mirror, with no reflection at its front, absorbs 33.1 by direct transitions. With only the radiative loss of a perfect absorber with that gap, a film's efficiency would be 17.3%. With so indirect a gap a real film also absorbs with a phonon's help, as silicon does, and could be far more efficient.", "Spin–orbit coupling, which is left out, narrows the band gap by 0.06 eV, and may move the onsets by as much.", "The onsets share the error of HSE06's gap. In our tests on 27 semiconductors to which it gave under 1 eV, HSE06 missed the measured gap by 0.2 eV on average.", "The remaining notes are on the crystal's structure and ground state.", "At its size, the gap in r²SCAN is typically 20 to 40% too narrow, by our tests, and can be under half the real one."]}, "run_times": {"this_property": ["HSE06 single point with band energies (6 atoms, 144 k-points, bands at 1 k-point): 15 s on 16 vCPUs (AMD EPYC).", "r²SCAN single point with independent-particle optics, 2 runs (6 atoms, 320 k-points): 8 s (1 k-point for the optics, 22 empty bands) and 3.9 min (36 empty bands) on 4 vCPUs (AMD EPYC).", "Together these used 20 vCPU-minutes."]}}